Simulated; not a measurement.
{"formula": "VFe6Si", "space_group": "P4/mmm", "property": "magnetic ground state among collinear orders", "method": {"name": "r²SCAN", "program": "dft", "known_error": "On metals of V to Ni other than oxides and halides in our tests, it told rightly whether a magnet has a net moment or is an antiferromagnet in 82 of 96, made strong magnets' net moments 14% too large on average, and gave moments to 13 of 22 that have no magnetic order. Its competing phases and elements may have used any of our builds. Put on one zero, their energies agreed within 0.13 meV per atom in nine of ten, but about one magnetic run in fifty ended in another state."}, "notes": ["The moments are spins alone, and a site's is that within a sphere whose radius is about 0.4 of its atom's shortest bond.", "A label such as Fe1 counts that element's sites, in the structure's order.", "Moments that are too large can reverse the polarisation's sign, as they do in iron.", "r²SCAN puts the magnetic metals Cr, Fe and Co too low in energy beside many of their compounds, so one that has been made can seem unstable, most of all where that element is among its competing phases.", "In our tests r²SCAN made most magnetic metals' net moments too large, a few by over half. A weak moment can be several times too large, and even a large one may not be real."], "caution": "Some of these results are doubtful; see the notes after them.", "values": {"magnetic_order": "ferrimagnetic", "kind_of_order_is_decided_in_this_method": true, "net_moment_μB_per_formula_unit": 11.98, "magnetisation_T": 1.51, "site_moments_μB": {"V": -1.53, "Fe1": 2.75, "Fe2": 2.5, "Fe3": 2.34, "Si": -0.1}, "spin_polarisation_at_fermi_level_percent": -51, "list_of_orders": [{"order": "the ground state's order (spins opposed in none of the Fe1–Fe3 pairs at 2.47 Å, all of the Fe3–V pairs at 2.47 Å and none of the Fe2–Fe3 pairs at 2.47 Å)", "energy_meV_per_magnetic_atom": 0}, {"order": "spins opposed in half of the Fe1–Fe3 pairs at 2.47 Å, all of the Fe3–V pairs at 2.47 Å and none of the Fe2–Fe3 pairs at 2.47 Å", "energy_meV_per_magnetic_atom": 90}, {"order": "spins opposed in none of the Fe1–Fe3 pairs at 2.47 Å, half of the Fe3–V pairs at 2.47 Å and half of the Fe2–Fe3 pairs at 2.47 Å (0.4 μB on V)", "energy_meV_per_magnetic_atom": 138}, {"order": "spins opposed in all of the Fe1–Fe3 pairs at 2.47 Å, all of the Fe3–V pairs at 2.47 Å and none of the Fe2–Fe3 pairs at 2.47 Å", "energy_meV_per_magnetic_atom": 228}]}, "structure": {"cell": {"a": 4.012, "c": 5.752}, "sites": [["V", "1a", 0, 0, 0], ["Fe", "1b", 0, 0, 0.5], ["Fe", "1c", 0.5, 0.5, 0], ["Fe", "4i", 0, 0.5, 0.2508], ["Si", "1d", 0.5, 0.5, 0.5]], "relaxed_in": "r²SCAN", "starting_structure": "a calculated one from the Open Quantum Materials Database"}, "ground_state": {"method": "r²SCAN", "program": "dft", "energy_above_hull_meV_per_atom": 39}, "notes_on_the_results": {"notes": ["By their coarse meshes of k-points, the list's energies can be several meV off.", "The polarisation is averaged over about 0.1 eV, and is negative since it favours the minority spin.", "Spins are opposed in all of the Fe3–V pairs at 2.47 Å and in all of the Fe2–V pairs at 2.84 Å.", "This is the lowest state found from 43 collinear starts. The list's distances and energies, per V or Fe atom, are from rougher runs with fewer k-points, on the structure relaxed from parallel spins. Some spins of a parallel start turned over by themselves, so there is no relaxed parallel state to compare with. The list leaves out further states, from +201 up."]}}